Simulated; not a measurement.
{"formula": "VMn3Ni12", "space_group": "P4/mmm", "property": "electric field gradients and quadrupole couplings", "method": {"name": "r²SCAN", "program": "our DFT code", "known_error": "In our tests on 74 crystals, none a known magnet or with a U, 83 quadrupole couplings lay typically 10% from the measured ones, but small ones can be far off, and in four salts with nearly degenerate d orbitals Fe's Mössbauer splittings were mostly 1.6 to 3 times too large."}, "notes": ["The gradients are for atoms at rest. Vzz is the tensor's principal value of largest size. A coupling is the size of eQVzz/h, for the isotope's tabulated quadrupole moment Q (Stone, IAEA, INDC(NDS)-0833, 2021). A site's number counts its element's sites in the structure's order.", "The gradients are those of the magnetic state, whose order, uneven filling of the orbitals or slight distortion can give a site a gradient or an asymmetry that the structure's symmetry forbids. Where it makes a site's atoms differ, the largest is given. An NQR line leaves out the hyperfine field of that order, which would split it.", "The remaining notes are on the crystal's structure and ground state.", "r²SCAN can give a metal moments that are too large, or that the real one lacks, and can choose the wrong order."], "caution": "Some of these results are doubtful; see the notes after them.", "values": {"sites": {"V": {"Vzz_1e21_V_per_m2": 0.28, "asymmetry": 0.0, "Vzz_axis": "along c", "isotope": "51V", "quadrupole_coupling_size_MHz": 0.351, "highest_NQR_line_MHz": 0.075}, "Mn1": {"Vzz_1e21_V_per_m2": 0.05, "asymmetry": 0.0, "isotope": "55Mn", "quadrupole_coupling_size_MHz": 0.41, "highest_NQR_line_MHz": 0.123}, "Mn2": {"Vzz_1e21_V_per_m2": 0.2, "asymmetry": 0.0, "isotope": "55Mn", "quadrupole_coupling_size_MHz": 1.59, "highest_NQR_line_MHz": 0.478}, "Ni1": {"Vzz_1e21_V_per_m2": -3.79, "asymmetry": 0.0, "isotope": "61Ni", "quadrupole_coupling_size_MHz": 14.8, "highest_NQR_line_MHz": 7.42}, "Ni2": {"Vzz_1e21_V_per_m2": 1.08, "asymmetry": 0.0, "isotope": "61Ni", "quadrupole_coupling_size_MHz": 4.21, "highest_NQR_line_MHz": 2.11}, "Ni3": {"Vzz_1e21_V_per_m2": 1.87, "asymmetry": 0.0, "isotope": "61Ni", "quadrupole_coupling_size_MHz": 7.33, "highest_NQR_line_MHz": 3.66}, "Ni4": {"Vzz_1e21_V_per_m2": 1.2, "asymmetry": 0.88, "isotope": "61Ni", "quadrupole_coupling_size_MHz": 4.72, "highest_NQR_line_MHz": 2.64}, "Ni5": {"Vzz_1e21_V_per_m2": 1.28, "asymmetry": 0.28, "isotope": "61Ni", "quadrupole_coupling_size_MHz": 5.0, "highest_NQR_line_MHz": 2.53}}}, "structure": {"cell": {"a": 3.542, "c": 14.16}, "sites": [["V", "1a", 0, 0, 0], ["Mn", "1b", 0, 0, 0.5], ["Mn", "2g", 0, 0, 0.2508], ["Ni", "1c", 0.5, 0.5, 0], ["Ni", "1d", 0.5, 0.5, 0.5], ["Ni", "2h", 0.5, 0.5, 0.2471], ["Ni", "4i", 0, 0.5, 0.121], ["Ni", "4i", 0, 0.5, 0.3745]], "relaxed_in": "r²SCAN", "starting_structure": "a calculated one from the Alexandria database"}, "ground_state": {"method": "r²SCAN", "program": "our DFT code", "energy_above_hull_meV_per_atom": 6, "magnetic_order": "antiferromagnetic", "kind_of_order_is_decided_in_this_method": false}, "notes_on_the_results": {"notes": ["At V, a coarser mesh of k-points changes the gradient by 5%.", "By Löwdin's projections, V's d orbitals hold 3.97 electrons, and dxy + dx²−y² − (dxz + dyz)/2 − dz² is −0.01, with z along the axis of Vzz. These counts move charge from anions to cations, so they compare only between sites with like neighbours, and to about 0.03 electron. A positive imbalance makes Vzz more positive, but uneven p orbitals, which aren't counted, often outweigh it.", "The gradient at Ni1, Ni2, Ni3, Ni4 and Ni5 is less sure than the known error says. In our repeats of gradients over 0.3 × 10²¹ V/m² that passed our other checks, our DFT code's and VASP's sizes differed by over a quarter at 17 of 48 sites of Ni and 12 of 44 of Ir, against 4% of all others.", "At Mn1, Mn2, Ni1, Ni2, Ni3, Ni4 and Ni5, a coarser mesh of k-points may change the gradient by up to a quarter, or by 0.04 × 10²¹ V/m² where it is small.", "Where the asymmetry is near 1, Vzz's sign and axis say little.", "The remaining notes are on the crystal's structure and ground state.", "The magnetic order is undecided, since the lowest states are too close to rank with confidence."]}, "run_times": {"this_property": ["Our DFT code, r²SCAN single point with electric field gradients, 2 runs (32 atoms, spin-polarised): 57 s (128 k-points) and 2.0 min (288 k-points) on 16 vCPUs (AMD EPYC).", "Our DFT code, r²SCAN single point (32 atoms, 676 k-points, spin-polarised): 3.1 min on 16 vCPUs (AMD EPYC).", "Together these used 96 vCPU-minutes."]}}